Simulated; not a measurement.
{"formula": "Sr2Ni3GaGe4", "space_group": "P-4m2", "property": "relaxed structure and formation energy", "method": {"name": "r²SCAN", "program": "dft", "known_error": "On alloys and other crystals with few anions or none in our tests, it missed measured formation enthalpies by 0.05 eV per atom and volumes by 1.5% on average. Its competing phases and elements may have used any of our builds. Put on one zero, their energies agreed within 0.13 meV per atom in nine of ten, but about one magnetic run in fifty ended in another state."}, "notes": ["A learned potential took the relaxation's first steps, and DFT finished it. No distortion of lower symmetry was looked for, except any that an order of spins or orbitals brings, so the crystal may be unstable against one.", "The hull is built from a list of measured and predicted phases of these elements, in the same method. Most of those were relaxed by a learned potential and then loosely by DFT, which in a few left the potential's cell as it was.", "In our tests the cohesive energies of 22 transition metals missed by 0.4 eV per atom on average, and a compound carries its elements' errors in proportion.", "The states at the Fermi level are averaged over about 0.1 eV.", "A label such as Ni1 counts that element's sites, in the structure's order.", "Our list of phases has no other structure of this formula, so none was compared."], "values": {"formation_energy_eV_per_atom": -0.475, "energy_above_hull_meV_per_atom": 47, "cohesive_energy_eV_per_atom": 4.07, "band_gap_eV": 0.0, "states_at_fermi_level_per_eV_per_atom": 0.42, "unenhanced_sommerfeld_coefficient_mJ_per_K2_per_mol_of_atoms": 0.99, "density_g_per_cm3": 6.62, "volume_Å3_per_atom": 17.86, "magnetic_order": "none", "dimensions_of_bonding": 3, "is_polar": false, "nearest_neighbours_Å": {"Ni–Ge": 2.41, "Ga–Ge": 2.55, "Sr–Ge": 3.18}, "neighbours": {"Sr": "8 Ge (4 at 3.18 and 4 at 3.25 Å), 6 Ni (4 at 3.23 and 2 at 3.34 Å) and 2 Ga at 3.34 Å", "Ni1": "4 Ge at 2.55 Å, 4 Ga at 2.96 Å and 4 Sr at 3.34 Å", "Ni2": "5 Ge (4 at 2.41 and 1 at 2.44 Å) and 4 Sr at 3.23 Å", "Ga": "4 Ge at 2.55 Å, 4 Ni at 2.96 Å and 4 Sr at 3.34 Å", "Ge1 and Ge2": "4 Ni at 2.41 Å, 4 Ge at 2.96 Å and 4 Sr at 3.25 Å", "Ge3": "3 Ni (1 at 2.44 and 2 at 2.55 Å), 2 Ga at 2.55 Å and 4 Sr at 3.18 Å"}, "shortest_distances_of_other_pairs_Å": {"Ni–Ni": 3.8}, "lowest_mixture_of_other_formulas": [{"formula": "SrNiGe2", "space_group": "Cmcm", "share_of_atoms": 0.667, "formation_energy_eV_per_atom": -0.547, "structure_is_from": "the Materials Project"}, {"formula": "Ni2Ga3", "space_group": "P-3m1", "share_of_atoms": 0.167, "formation_energy_eV_per_atom": -0.426, "structure_is_from": "the Materials Project"}, {"formula": "SrNi2Ge2", "space_group": "I4/mmm", "share_of_atoms": 0.167, "formation_energy_eV_per_atom": -0.521, "structure_is_from": "the Materials Project"}], "energy_above_that_mixture_meV_per_atom": 47}, "structure": {"cell": {"a": 4.192, "c": 10.161}, "sites": [["Sr", "2g", 0, 0.5, 0.2557], ["Ni", "1a", 0, 0, 0], ["Ni", "2g", 0, 0.5, 0.6168], ["Ga", "1b", 0.5, 0.5, 0], ["Ge", "1c", 0.5, 0.5, 0.5], ["Ge", "1d", 0, 0, 0.5], ["Ge", "2g", 0, 0.5, 0.8574]], "relaxed_in": "r²SCAN", "before_relaxation": {"source": "a calculated one from the Alexandria database", "space_group": "P-4m2", "cell": {"a": 4.239, "c": 10.224}, "sites": [["Sr", "2g", 0, 0.5, 0.2548], ["Ni", "1a", 0, 0, 0], ["Ni", "2g", 0, 0.5, 0.6178], ["Ga", "1b", 0.5, 0.5, 0], ["Ge", "1c", 0.5, 0.5, 0.5], ["Ge", "1d", 0, 0, 0.5], ["Ge", "2g", 0, 0.5, 0.857]]}}, "notes_on_the_results": {"notes": ["The formation energy is relative to fcc Sr (ferromagnetic in r²SCAN, unlike the real metal; the moments lower that metal by about 8 meV per Sr atom), ferromagnetic fcc Ni, α-Ga and diamond Ge.", "No lower state came from starting with parallel or opposed spins."]}, "run_times": {"relaxation_and_ground_state": ["The learned potential PET-OMat, first guess at the structure, which DFT may not use (10 atoms): 9 s on 4 vCPUs (Intel Xeon).", "r²SCAN single point, 8 runs (10 atoms): from 15 s (196 k-points, light settings) to 27 s (486 k-points) on 4 vCPUs (AMD EPYC), summing to 2.6 min.", "r²SCAN single point, 3 runs (20 atoms, spin-polarised, light settings): from 16 s (100 k-points) to 28 s (128 k-points) on 16 vCPUs (AMD EPYC), summing to 62 s.", "r²SCAN relaxation (10 atoms, 200 k-points, 5 steps): 37 s on 4 vCPUs (AMD EPYC).", "r²SCAN single point with band energies (10 atoms, 256 k-points, bands at 126 k-points): 17 s on 16 vCPUs (AMD EPYC).", "Together these used 34 vCPU-minutes."]}}